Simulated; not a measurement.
{"what": "Modifying a surface, as before an etch: added HF, on a rearranged form of bare β-Si₃N₄(0001)", "coverage": "7 HF molecules in the cell, which is 4.7 per nm², or 7/3 for each (1×1) cell of the unreconstructed face", "series": "The coverage changes, through 1, 2, 4, 7, 9 and 14 in the cell.", "method": "Plane-wave PAW DFT in our DFT code, with a smooth cutoff centred on 570 eV, a Γ-centred 2×2 mesh, a dipole correction, and Gaussian smearing of 0.02 eV, extrapolated to zero. Slabs and gases were relaxed in r²SCAN+rVV10. RPBE, rev-vdW-DF2 and HSE06 are single points on the r²SCAN+rVV10 structures and lattice, and of those only rev-vdW-DF2 has dispersion. The cell keeps the untreated lattice, so a modified layer can be strained. Energies have no zero-point, thermal or spin–orbit terms, and none is a barrier. Each slab's energy had a search for lower electronic states, spin-polarised ones included (a lighter one in HSE06). Each gas is the lowest of a few shapes, in each functional's own lowest spin, which needn't be the measured ground state.", "starting_surface": "H₁₈N₆₀Si₄₅, over 149.9 Å². The slab was cut from the bulk crystal, with five atomic planes. Its lowest layers are held at the bulk's places, and their cut bonds are capped with H. Its top was annealed with the learned potential PET-MAD-S 1.6, and r²SCAN+rVV10 then chose among several forms. This is the cleaved face, whose threefold Si and twofold N atoms have states in the gap. The crystal's own narrow channels run straight through the slab, to its held back. All that, and any count in its name, describes the surface as it was first made. A further search with nothing added, on learned potentials and then in DFT, found a rearranged form, which is the start here. Its energy against the first, in eV a cell, is -1.51 in r²SCAN+rVV10, -1.93 in RPBE and -1.71 in rev-vdW-DF2. Back bonds broken: 3 Si–N. New ones: 9 Si–N. Pairs of tetrahedra that share an edge, which may be unusually reactive: 9, against 0 at first. Atoms other than H, N, O, S and halogens that lie over 1.2 Å from the first places that they best match: 3 Si (up to 2.2 Å). A real surface needn't have this form.", "search": "Basin hopping with short anneals, on the learned potentials PET-MAD-XS and PET-MAD-S (1.6), which have no spin, tried 11,127 structures, with the added atoms on the surface, in its bonds and beneath it. From the lowest, 200 more were tried on another learned potential. The lowest from a search that began on the surface as it was first made was a start and a candidate too. The lowest structures with other added elements were also tried here, first on a learned potential. The surface's own atoms could move, but none was added or lost. A structure didn't count if a molecule had come off (but for a hydride that hydrogen bonds hold), if two like added atoms had bonded, if one lay among the held atoms, or if it stood over 6 Å above the starting top. DFT calculated 19 of them and relaxed 8, with PET-MAD-S choosing the optimiser's steps. The lowest in this cell needn't be the real surface's form, nor one that it can reach.", "known_errors": "This surface's values haven't been checked against measurements. On elemental metals, r²SCAN+rVV10 overbound 14 measured adatoms by a mean 12% of their bonds (0.41 eV), and RPBE erred by 5%. Against nine measured enthalpies of reactions among main-group gases, the bare electronic energies were off by a mean 2% (0.16 eV) in r²SCAN+rVV10, 8% in RPBE, 5% in rev-vdW-DF2 and 2% in HSE06. Against four of tungsten's fluorides, which also lack spin–orbit coupling, r²SCAN+rVV10 overbound by a mean 7% (0.9 eV). Removal energies haven't been checked against measurements, and aren't etch rates. They can jump by several eV between coverages, with how well the hole heals. Of about 1,600 whose remaining atoms another calculation also reached, a fifth were over 10% lower with the rest in its lowest known form. RPBE's removal energies can be far below the others'. In one test each on Si, TiN and HfO₂, relaxing the slabs in RPBE at its own volume raised them by 1, 5 and 19% (up to 0.65 eV), which closed under a fifth of that difference. A second search, twice as hard and from another seed, ended over 0.05 eV a cell above or below the first in 3 of 78 plain overlayers, and in 33 of 76 rebuilt layers. Those 33 differed by a median 3% of the mean reaction energy (0.04 eV), and four by over 10%. On the same structures and one k-point, VASP differed from our DFT code by a mean 0.7% in both 173 reaction energies (0.01 eV) and 100 removal energies (0.03 eV). Lower structures can still have been missed. A rebuilt layer's shift of levels depends on the structure that its search ended in, which all the methods share. In 76 such layers a second search moved it by a mean 22% (0.24 eV) in r²SCAN+rVV10, and by up to 2 eV, with a change of sign. It moved 78 plain overlayers' shifts by a mean 4%, and seven of those by 0.05 to 0.5 eV.", "lowest_structure_in_r²SCAN+rVV10": "Back bonds broken in the cell: 9. Added atoms that lie beneath a neighbour, other than H on N, O or a halogen: 0. Atoms other than H, N, O, S and halogens that lie over 1.2 Å from the starting places that they best match: 3 Si (up to 2.2 Å). Still whole: 0 of the 7 HF. New bonds among the surface's own atoms: 3 Si–N. These changes count from the rearranged start. Of the back bonds of the surface as it was first made it breaks fewer (none), so some may only undo that rearrangement.", "reaction_energies_eV (negative is downhill)": [{"reaction": "HF(g) → HF(surface, split or whole)", "mean_from_the_starting_surface": {"r²SCAN+rVV10": -4.14, "RPBE": -3.3, "rev-vdW-DF2": -3.75, "HSE06": -3.87}, "methods_on_its_sign": "they agree", "mean_from_4_to_7_in_the_cell": {"r²SCAN+rVV10": -4.11, "RPBE": -3.07, "rev-vdW-DF2": -3.7, "HSE06": -3.7}}], "taking_off_an_atom": {"about": "The energy to take one atom of the surface into the gas, alone or with ligands from within 5 Å. PET-MAD-S ranked up to 12 unlike atoms that have enough within that reach, mostly with only their own and the nearest others, and DFT relaxed what the easiest of those left behind. That had no further search, so each value is an upper bound on its reaction's energy in this cell. A lone atom was taken from a modified site. Bonds and moves are net changes, since a like atom can drop into the hole. Only these products were tried.", "from_this_surface": [{"leaves_as": "SiF₄(g)", "its_unpaired_electrons_in_r²SCAN+rVV10": 0, "energy_eV": {"r²SCAN+rVV10": 9.45, "RPBE": 7.21, "rev-vdW-DF2": 8.65, "HSE06": 8.83}, "methods_on_the_sign": "they agree", "bonds_cut": {"Si–N": 3, "Si–F": 3}, "net_bonds_gained_by_the_rest": {"Si–N": 1}, "its_ligands": "It had 1 of its 4 ligands, and took 3 from other atoms.", "atoms_tried": 3, "largest_move_of_the_rest_Å": 1.33}, {"leaves_as": "NH₃(g)", "its_unpaired_electrons_in_r²SCAN+rVV10": 0, "energy_eV": {"r²SCAN+rVV10": 6.2, "RPBE": 4.63, "rev-vdW-DF2": 5.45, "HSE06": 5.88}, "methods_on_the_sign": "they agree", "bonds_cut": {"Si–N": 3, "N–H": 3}, "net_bonds_gained_by_the_rest": {"Si–N": 3}, "its_ligands": "It had none of its 3 ligands, and took 3 from other atoms.", "atoms_tried": 12, "largest_move_of_the_rest_Å": 1.08}]}, "the_modified_layer": {"about": "All in r²SCAN+rVV10, as means over each group. For the surface's own atoms, two numbers are the values before and after the modification. Bonds are judged by distance. A back bond joins two of the starting surface's atoms, other than H and terminal groups, and counts as broken once it's 25% longer or another atom has gone into it. ICOHP (more negative for a stronger covalent bond, and not a bond energy) and the bond order ICOBI come from our DFT code's own, still provisional projection, and compare only between bonds of the same elements. Bader's charges are left out where their basins are in doubt. Löwdin's depend on the projection, and show only trends.", "added_atoms": [{"atoms": "7 F, bonded to 1 Si", "height_over_those_Å": 1.28, "Bader_charge_e": -0.88, "Löwdin_charge_e": -0.48, "F–Si": {"length_Å": 1.589, "ICOHP_eV": -8.88, "ICOBI": 0.66}}, {"atoms": "7 H, bonded to 1 N", "height_over_those_Å": 0.85, "Bader_charge_e": 0.42, "Löwdin_charge_e": 0.35, "H–N": {"length_Å": 1.013, "ICOHP_eV": -8.68, "ICOBI": 0.84}}], "lowest_and_highest_added_atom_over_the_starting_top_Å": [0.29, 0.83], "mean_distance_to_the_nearest_like_added_atom_Å": {"H": 3.35, "F": 4.13}, "the_surface's_atoms": [{"atoms": "7 N, bonded to 1 H of the added atoms", "rise_Å": 0.07, "Bader_charge_e": [-2.34, -2.01], "change_of_Löwdin_charge_e": 0.01, "back_bonds_an_atom": {"before": 3.0, "kept": 2.0, "broken": 1.0}, "kept_back_bonds": {"to": "Si", "length_Å": [1.744, 1.705], "ICOHP_eV": [-8.09, -8.63], "ICOBI": [0.827, 0.827]}}, {"atoms": "7 Si, bonded to 1 F of the added atoms", "rise_Å": 0.21, "Bader_charge_e": [3.1, 3.27], "change_of_Löwdin_charge_e": 0.21, "back_bonds_an_atom": {"before": 3.7, "kept": 2.7, "broken": 1.0, "new": {"N": 0.3}}, "kept_back_bonds": {"to": "N", "length_Å": [1.726, 1.715], "ICOHP_eV": [-8.42, -8.31], "ICOBI": [0.893, 0.797]}}], "broken_back_bonds_in_the_cell": 9}, "levels_eV": {"about": "The edges are the highest filled and lowest empty levels on the mesh, from the vacuum over the top face. The whole slab's are often states of its untreated back, so the upper half's take only levels with a third or more of their weight above about the starting slab's middle, and can jump by 1 eV or more as a level crosses that share. They are a thin slab's, which may be surface states, and aren't the bulk's ionisation energy or electron affinity.", "edges": {"r²SCAN+rVV10": {"before": {"whole_slab": [-6.38, -3.11], "upper_half": [-6.38, -3.11]}, "after": {"whole_slab": [-6.2, -2.9], "upper_half": [-6.2, -2.9]}}, "HSE06": {"before": {"whole_slab": [-6.97, -2.82], "upper_half": [-6.97, -2.82]}, "after": {"whole_slab": [-6.84, -2.64], "upper_half": [-6.84, -2.64]}}}, "rise_of_the_vacuum_level_over_the_held_atoms'_potential": {"r²SCAN+rVV10": -0.25, "RPBE": -0.24, "rev-vdW-DF2": -0.27, "HSE06": -0.21}}, "other_structures": {"others_that_r²SCAN+rVV10_relaxed_to_within_0.01_to_0.2_eV_a_cell": 2}, "structure": {"about": "Relaxed in r²SCAN+rVV10, in Cartesian Å, and without its 60 deepest atoms.", "cell": [[13.158, 0.0, 0.0], [-6.579, 11.395, 0.0], [0.0, 0.0, 27.0]], "added": ["F 6.80 1.44 10.32", "F 4.42 4.79 10.32", "F -2.24 8.61 10.30", "F 2.02 1.43 10.27", "F 10.94 1.05 10.27", "F 6.79 8.91 10.25", "F 8.64 5.18 10.24", "H -0.64 2.46 9.83", "H 4.70 9.56 9.82", "H 5.97 6.41 9.81", "H 9.15 3.03 9.81", "H 4.62 1.93 9.81", "H -3.92 10.56 9.79", "H -2.14 5.67 9.78"], "others": ["N 2.20 11.38 9.20", "N 2.19 3.83 9.19", "N -4.36 7.58 9.13", "Si 3.92 4.02 9.03", "Si 7.71 1.37 9.03", "N 2.15 6.64 9.02", "Si -2.66 7.81 9.01", "Si 10.48 0.21 8.99", "Si 1.53 2.23 8.99", "N -0.20 10.03 8.99", "N -1.92 6.26 8.98", "Si 8.12 6.02 8.98", "Si 7.75 8.94 8.98", "N -0.15 2.36 8.95", "N 4.62 10.08 8.95", "N 4.58 2.46 8.95", "N 6.44 6.15 8.95", "N -4.45 10.34 8.95", "N 8.72 2.73 8.95", "Si 1.38 9.98 8.75", "Si 1.39 5.25 8.75", "N 10.97 3.80 7.67", "N 4.40 7.60 7.64", "Si 2.66 7.41 7.63", "N -2.20 11.39 7.63", "Si -1.15 9.99 7.62", "Si -1.50 5.38 7.58", "Si 5.42 6.21 7.57", "Si -1.17 2.40 7.57", "Si 5.07 1.57 7.57", "Si 9.24 3.60 7.57", "Si -3.91 11.20 7.57", "Si 5.09 9.18 7.57", "N 4.38 4.81 7.56", "N 6.80 1.39 7.56", "N -2.19 8.60 7.56", "N 10.94 1.02 7.55", "N 1.99 1.41 7.55", "N 6.81 8.97 7.54", "N 8.58 5.19 7.54", "N 0.22 5.14 7.52", "N 2.04 9.03 7.51", "N 8.77 0.00 6.11", "N 2.20 3.80 6.11", "N -1.95 6.21 6.11", "N -0.22 2.38 6.11", "N 2.18 6.61 6.11", "N 4.63 2.42 6.11", "N 6.36 6.17 6.11", "N 4.63 10.02 6.10", "N 8.76 2.79 6.10", "Si -2.66 7.80 6.10", "N -4.38 7.60 6.10", "N -4.41 10.40 6.10", "Si 3.92 4.00 6.10", "Si 7.73 1.39 6.10", "N -0.23 9.98 6.10", "Si 10.49 0.20 6.09", "Si 1.51 2.21 6.09", "Si 8.09 6.01 6.09", "Si 7.74 8.98 6.09", "Si 1.49 9.81 6.06", "Si 1.18 5.20 6.06"]}, "beyond_DFT": {"method": "The RPA is exact exchange and the random-phase approximation's correlation on PBEsol's orbitals, in our DFT code, as single points without spin on the r²SCAN+rVV10 structures, and rSE adds renormalised single excitations. The slabs have one shifted k-point, or 2×2 where that needed a large correction, and 10 Å or more of vacuum, and the response a cutoff of 200 eV, with our DFT code's own corrections for the mesh and that cutoff. A 2×2 mesh moved three such energies by at most 2%, and six with large corrections by 1 to 22% (about 0.02 eV at most). 400 eV moved three on Si(100) by about 1%. These values haven't been checked against measurements.", "k_mesh": "1×1", "reaction": "HF(g) → HF(surface, split or whole)", "mean_from_the_starting_surface_eV": {"RPA": -3.94, "RPA+rSE": -3.96}}, "run_times": ["r²SCAN+rVV10 relaxation of the starting surface in our DFT code, with other functionals' single points, 2 runs (123 atoms): 472 to 1,099 s each on 16 vCPUs (AMD EPYC, Intel Xeon).", "r²SCAN+rVV10 relaxations of a gas in our DFT code, with other functionals' single points, 3 runs (2 to 5 atoms): 56 to 1,851 s each on 8 vCPUs (AMD EPYC).", "relaxations with the treatment undone, on the learned potential PET-MAD-S (1.6): 55 s on 16 vCPUs (AMD EPYC 9755).", "HSE06 single points in our DFT code, from r²SCAN+rVV10's states, 2 runs (123 to 137 atoms): 32 to 72 s each on one H100.", "basin hopping on the learned potentials PET-MAD-XS and PET-MAD-S (1.6), 3 runs (137 atoms): 3,833 to 4,503 s each on 16 vCPUs (AMD EPYC).", "random changes to structures, with no calculation: 13 s on 4 vCPUs (Intel Xeon).", "relaxations with a learned potential, and not DFT, 2 runs (137 atoms): 1 to 21 s each on one shared H100.", "r²SCAN+rVV10 relaxations of a coverage's candidates in our DFT code, with other functionals' single points (137 atoms): 2,234 s on 16 vCPUs (AMD EPYC).", "r²SCAN+rVV10 relaxations of the surfaces that products leave behind, in our DFT code, with other functionals' single points (133 atoms): 1,942 s on 16 vCPUs (AMD EPYC).", "the RPA on PBEsol's orbitals, in our DFT code, 2 runs (123 to 137 atoms): 64 to 71 s each on one H100.", "the RPA on PBEsol's orbitals, in our DFT code (2 atoms): 10 s on one H200."]}